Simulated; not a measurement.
{"series": "Ions by the loss of L from Cu(acac)L (L neutral), in the gas", "what_changes": "the ligand L", "about": "These values are gathered from the members' own records, and the series may have further members that aren't given here. A pair of members is compared in the methods that have both. The methods disagree on it if two put it in opposite orders, each by more than any stated margin, and it's otherwise too close to tell if one is within that margin. Signs are counted likewise. A percentage is null where the mean size is within the margin. Agreement between methods doesn't show that they're right.", "quantities": [{"quantity": "the threshold at 0 K of dissociative ionisation, in eV", "methods_and_checks": ["A threshold is the least energy that an electron has to bring for the parts at rest, with no barrier or resonance calculated, and a negative one means that the step gives out energy. Single points in PySCF, in a triple-zeta basis with diffuse functions (quadruple zeta for CCSD(T)), on ωB97X-D3(BJ) structures, with a shared spin–orbit shift and, unless the value is vertical, zero-point energy. A member may never have been made. Each ion has the lowest form that any start reached. Other isomers weren't searched for, and may lie lower. The check that follows covers only the members that are marked as within it. On 16 measured thresholds of dissociative ionisation (of halomethanes, three hydrides and three carbonyls), ωB97M-V is off by a mean of 0.25 eV (2.1%), which passes the limit of 3% that was set beforehand, as do its trends."], "members": [{"member": "e⁻ + Cu(acac)(C2H4) → Cu(acac)⁺ + C2H4 + 2 e⁻ (L = C2H4, ethylene)", "note": "The double hybrid lies 0.85 eV outside the other functionals' range for this value. Either side may be wrong, as where one determinant describes a species badly.", "ωB97M-V": 9.23, "PBE0-D3(BJ)": 9.14, "r²SCAN-D4": 9.27, "B2GP-PLYP-D3(BJ)": 10.12}, {"member": "e⁻ + Cu(acac)(C2Me2) → Cu(acac)⁺ + MeC≡CMe + 2 e⁻ (L = C2Me2, 2-butyne)", "note": "The double hybrid lies 0.87 eV outside the other functionals' range for this value. Either side may be wrong, as where one determinant describes a species badly.", "ωB97M-V": 9.27, "PBE0-D3(BJ)": 9.17, "r²SCAN-D4": 9.29, "B2GP-PLYP-D3(BJ)": 10.16}, {"member": "e⁻ + Cu(acac)(CO) → Cu(acac)⁺ + CO + 2 e⁻ (L = CO, carbonyl)", "note": "The double hybrid lies 0.81 eV outside the other functionals' range for this value. Either side may be wrong, as where one determinant describes a species badly.", "ωB97M-V": 9.13, "PBE0-D3(BJ)": 9.12, "r²SCAN-D4": 9.33, "B2GP-PLYP-D3(BJ)": 10.13}, {"member": "e⁻ + Cu(acac)(N2) → Cu(acac)⁺ + N2 + 2 e⁻ (L = N2, dinitrogen)", "note": "The double hybrid lies 0.83 eV outside the other functionals' range for this value. Either side may be wrong, as where one determinant describes a species badly.", "ωB97M-V": 8.38, "PBE0-D3(BJ)": 8.31, "r²SCAN-D4": 8.42, "B2GP-PLYP-D3(BJ)": 9.25}, {"member": "e⁻ + Cu(acac)(CNMe) → Cu(acac)⁺ + CNMe + 2 e⁻ (L = CNMe, methyl isocyanide)", "note": "The double hybrid lies 0.88 eV outside the other functionals' range for this value. Either side may be wrong, as where one determinant describes a species badly.", "ωB97M-V": 9.4, "PBE0-D3(BJ)": 9.34, "r²SCAN-D4": 9.46, "B2GP-PLYP-D3(BJ)": 10.34}, {"member": "e⁻ + Cu(acac)(PF3) → Cu(acac)⁺ + PF3 + 2 e⁻ (L = PF3, trifluorophosphine)", "note": "The double hybrid lies 0.91 eV outside the other functionals' range for this value. Either side may be wrong, as where one determinant describes a species badly.", "ωB97M-V": 9.06, "PBE0-D3(BJ)": 8.96, "r²SCAN-D4": 9.08, "B2GP-PLYP-D3(BJ)": 9.99}, {"member": "e⁻ + Cu(acac)(PH3) → Cu(acac)⁺ + PH3 + 2 e⁻ (L = PH3, phosphine)", "note": "The double hybrid lies 0.88 eV outside the other functionals' range for this value. Either side may be wrong, as where one determinant describes a species badly.", "ωB97M-V": 9.03, "PBE0-D3(BJ)": 8.91, "r²SCAN-D4": 8.93, "B2GP-PLYP-D3(BJ)": 9.91}, {"member": "e⁻ + Cu(acac)(PMe3) → Cu(acac)⁺ + PMe3 + 2 e⁻ (L = PMe3, trimethylphosphine)", "note": "The double hybrid lies 0.89 eV outside the other functionals' range for this value. Either side may be wrong, as where one determinant describes a species badly.", "ωB97M-V": 9.47, "PBE0-D3(BJ)": 9.35, "r²SCAN-D4": 9.36, "B2GP-PLYP-D3(BJ)": 10.36}, {"member": "e⁻ + Cu(acac)(NH3) → Cu(acac)⁺ + NH3 + 2 e⁻ (L = NH3, ammine)", "note": "The double hybrid lies 0.75 eV outside the other functionals' range for this value. Either side may be wrong, as where one determinant describes a species badly.", "ωB97M-V": 8.89, "PBE0-D3(BJ)": 8.67, "r²SCAN-D4": 8.57, "B2GP-PLYP-D3(BJ)": 9.64}, {"member": "e⁻ + Cu(acac)(NMe3) → Cu(acac)⁺ + NMe3 + 2 e⁻ (L = NMe3, trimethylamine)", "note": "The double hybrid lies 0.79 eV outside the other functionals' range for this value. Either side may be wrong, as where one determinant describes a species badly.", "ωB97M-V": 9.0, "PBE0-D3(BJ)": 8.75, "r²SCAN-D4": 8.7, "B2GP-PLYP-D3(BJ)": 9.8}, {"member": "e⁻ + Cu(acac)(py) → Cu(acac)⁺ + pyridine + 2 e⁻ (L = py, pyridine)", "note": "The double hybrid lies 0.81 eV outside the other functionals' range for this value. Either side may be wrong, as where one determinant describes a species badly.", "ωB97M-V": 9.04, "PBE0-D3(BJ)": 8.84, "r²SCAN-D4": 8.81, "B2GP-PLYP-D3(BJ)": 9.85}, {"member": "e⁻ + Cu(acac)(NCMe) → Cu(acac)⁺ + MeCN + 2 e⁻ (L = NCMe, acetonitrile)", "note": "The double hybrid lies 0.83 eV outside the other functionals' range for this value. Either side may be wrong, as where one determinant describes a species badly.", "ωB97M-V": 8.83, "PBE0-D3(BJ)": 8.71, "r²SCAN-D4": 8.73, "B2GP-PLYP-D3(BJ)": 9.66}, {"member": "e⁻ + Cu(acac)(OH2) → Cu(acac)⁺ + H2O + 2 e⁻ (L = OH2, aqua)", "note": "The double hybrid lies 0.69 eV outside the other functionals' range for this value. Either side may be wrong, as where one determinant describes a species badly.", "ωB97M-V": 8.41, "PBE0-D3(BJ)": 8.15, "r²SCAN-D4": 8.04, "B2GP-PLYP-D3(BJ)": 9.1}, {"member": "e⁻ + Cu(acac)(thf) → Cu(acac)⁺ + THF + 2 e⁻ (L = thf, tetrahydrofuran)", "note": "The double hybrid lies 0.75 eV outside the other functionals' range for this value. Either side may be wrong, as where one determinant describes a species badly.", "ωB97M-V": 8.61, "PBE0-D3(BJ)": 8.34, "r²SCAN-D4": 8.24, "B2GP-PLYP-D3(BJ)": 9.36}, {"member": "e⁻ + Cu(acac)(SMe2) → Cu(acac)⁺ + Me2S + 2 e⁻ (L = SMe2, dimethyl sulfide)", "note": "The double hybrid lies 0.81 eV outside the other functionals' range for this value. Either side may be wrong, as where one determinant describes a species badly.", "ωB97M-V": 8.99, "PBE0-D3(BJ)": 8.84, "r²SCAN-D4": 8.82, "B2GP-PLYP-D3(BJ)": 9.79}], "agreement": {"margin": 0.05, "all methods": {"on_each_member's_sign": {"agree": 15, "disagree": 0}, "on_each_pair's_order": {"agree": 88, "disagree": 4, "too_close_to_tell": 13}}, "PBE0-D3(BJ) against ωB97M-V": {"on_each_member's_sign": {"agree": 15, "disagree": 0}, "on_each_pair's_order": {"agree": 89, "disagree": 0, "too_close_to_tell": 16}, "mean_difference": -0.143, "mean_absolute_difference_as_percent_of_the_mean_size": 1.6, "mean_absolute_difference_in_changes_between_members_as_percent_of_their_mean_size": 25.0}, "r²SCAN-D4 against ωB97M-V": {"on_each_member's_sign": {"agree": 15, "disagree": 0}, "on_each_pair's_order": {"agree": 88, "disagree": 4, "too_close_to_tell": 13}, "mean_difference": -0.113, "mean_absolute_difference_as_percent_of_the_mean_size": 1.8, "mean_absolute_difference_in_changes_between_members_as_percent_of_their_mean_size": 56.1}, "B2GP-PLYP-D3(BJ) against ωB97M-V": {"on_each_member's_sign": {"agree": 15, "disagree": 0}, "on_each_pair's_order": {"agree": 91, "disagree": 0, "too_close_to_tell": 14}, "mean_difference": 0.848, "mean_absolute_difference_as_percent_of_the_mean_size": 9.4, "mean_absolute_difference_in_changes_between_members_as_percent_of_their_mean_size": 26.1}}}, {"quantity": "the threshold at 0 K of dissociative attachment, with the electron on what remains, in eV", "methods_and_checks": ["A threshold is the least energy that an electron has to bring for the parts at rest, with no barrier or resonance calculated, and a negative one means that the step gives out energy. Single points in PySCF, in a triple-zeta basis with diffuse functions (quadruple zeta for CCSD(T)), on ωB97X-D3(BJ) structures, with a shared spin–orbit shift and, unless the value is vertical, zero-point energy. A member may never have been made. Each ion has the lowest form that any start reached. Other isomers weren't searched for, and may lie lower. Thresholds of attachment aren't checked against measurements."], "members": [{"member": "e⁻ + Cu(acac)(C2H4) → Cu(acac)⁻ + C2H4 (L = C2H4, ethylene)", "ωB97M-V": 1.2, "PBE0-D3(BJ)": 1.25, "r²SCAN-D4": 1.5, "B2GP-PLYP-D3(BJ)": 1.44}, {"member": "e⁻ + Cu(acac)(C2Me2) → Cu(acac)⁻ + MeC≡CMe (L = C2Me2, 2-butyne)", "ωB97M-V": 1.24, "PBE0-D3(BJ)": 1.28, "r²SCAN-D4": 1.52, "B2GP-PLYP-D3(BJ)": 1.48}, {"member": "e⁻ + Cu(acac)(CO) → Cu(acac)⁻ + CO (L = CO, carbonyl)", "ωB97M-V": 1.1, "PBE0-D3(BJ)": 1.23, "r²SCAN-D4": 1.56, "B2GP-PLYP-D3(BJ)": 1.46}, {"member": "e⁻ + Cu(acac)(N2) → Cu(acac)⁻ + N2 (L = N2, dinitrogen)", "ωB97M-V": 0.35, "PBE0-D3(BJ)": 0.42, "r²SCAN-D4": 0.64, "B2GP-PLYP-D3(BJ)": 0.57}, {"member": "e⁻ + Cu(acac)(CNMe) → Cu(acac)⁻ + CNMe (L = CNMe, methyl isocyanide)", "ωB97M-V": 1.37, "PBE0-D3(BJ)": 1.45, "r²SCAN-D4": 1.69, "B2GP-PLYP-D3(BJ)": 1.66}, {"member": "e⁻ + Cu(acac)(PF3) → Cu(acac)⁻ + PF3 (L = PF3, trifluorophosphine)", "ωB97M-V": 1.03, "PBE0-D3(BJ)": 1.07, "r²SCAN-D4": 1.31, "B2GP-PLYP-D3(BJ)": 1.32}, {"member": "e⁻ + Cu(acac)(PH3) → Cu(acac)⁻ + PH3 (L = PH3, phosphine)", "ωB97M-V": 1.0, "PBE0-D3(BJ)": 1.02, "r²SCAN-D4": 1.16, "B2GP-PLYP-D3(BJ)": 1.24}, {"member": "e⁻ + Cu(acac)(PMe3) → Cu(acac)⁻ + PMe3 (L = PMe3, trimethylphosphine)", "ωB97M-V": 1.44, "PBE0-D3(BJ)": 1.46, "r²SCAN-D4": 1.59, "B2GP-PLYP-D3(BJ)": 1.68}, {"member": "e⁻ + Cu(acac)(NH3) → Cu(acac)⁻ + NH3 (L = NH3, ammine)", "ωB97M-V": 0.86, "PBE0-D3(BJ)": 0.78, "r²SCAN-D4": 0.8, "B2GP-PLYP-D3(BJ)": 0.96}, {"member": "e⁻ + Cu(acac)(NMe3) → Cu(acac)⁻ + NMe3 (L = NMe3, trimethylamine)", "ωB97M-V": 0.97, "PBE0-D3(BJ)": 0.86, "r²SCAN-D4": 0.93, "B2GP-PLYP-D3(BJ)": 1.12}, {"member": "e⁻ + Cu(acac)(py) → Cu(acac)⁻ + pyridine (L = py, pyridine)", "ωB97M-V": 1.01, "PBE0-D3(BJ)": 0.95, "r²SCAN-D4": 1.04, "B2GP-PLYP-D3(BJ)": 1.18}, {"member": "e⁻ + Cu(acac)(NCMe) → Cu(acac)⁻ + MeCN (L = NCMe, acetonitrile)", "ωB97M-V": 0.8, "PBE0-D3(BJ)": 0.82, "r²SCAN-D4": 0.96, "B2GP-PLYP-D3(BJ)": 0.98}, {"member": "e⁻ + Cu(acac)(OH2) → Cu(acac)⁻ + H2O (L = OH2, aqua)", "ωB97M-V": 0.38, "PBE0-D3(BJ)": 0.26, "r²SCAN-D4": 0.27, "B2GP-PLYP-D3(BJ)": 0.42}, {"member": "e⁻ + Cu(acac)(thf) → Cu(acac)⁻ + THF (L = thf, tetrahydrofuran)", "ωB97M-V": 0.58, "PBE0-D3(BJ)": 0.45, "r²SCAN-D4": 0.47, "B2GP-PLYP-D3(BJ)": 0.68}, {"member": "e⁻ + Cu(acac)(SMe2) → Cu(acac)⁻ + Me2S (L = SMe2, dimethyl sulfide)", "ωB97M-V": 0.96, "PBE0-D3(BJ)": 0.95, "r²SCAN-D4": 1.05, "B2GP-PLYP-D3(BJ)": 1.12}], "agreement": {"margin": 0.05, "all methods": {"on_each_member's_sign": {"agree": 15, "disagree": 0}, "on_each_pair's_order": {"agree": 88, "disagree": 4, "too_close_to_tell": 13}}, "PBE0-D3(BJ) against ωB97M-V": {"on_each_member's_sign": {"agree": 15, "disagree": 0}, "on_each_pair's_order": {"agree": 89, "disagree": 0, "too_close_to_tell": 16}, "mean_difference": -0.00267, "mean_absolute_difference_as_percent_of_the_mean_size": 6.9, "mean_absolute_difference_in_changes_between_members_as_percent_of_their_mean_size": 25.0}, "r²SCAN-D4 against ωB97M-V": {"on_each_member's_sign": {"agree": 15, "disagree": 0}, "on_each_pair's_order": {"agree": 88, "disagree": 4, "too_close_to_tell": 13}, "mean_difference": 0.147, "mean_absolute_difference_as_percent_of_the_mean_size": 19.9, "mean_absolute_difference_in_changes_between_members_as_percent_of_their_mean_size": 55.9}, "B2GP-PLYP-D3(BJ) against ωB97M-V": {"on_each_member's_sign": {"agree": 15, "disagree": 0}, "on_each_pair's_order": {"agree": 91, "disagree": 0, "too_close_to_tell": 14}, "mean_difference": 0.201, "mean_absolute_difference_as_percent_of_the_mean_size": 21.1, "mean_absolute_difference_in_changes_between_members_as_percent_of_their_mean_size": 26.5}}}, {"quantity": "the threshold at 0 K of dissociative attachment, with the electron on what is lost, in eV", "methods_and_checks": ["A threshold is the least energy that an electron has to bring for the parts at rest, with no barrier or resonance calculated, and a negative one means that the step gives out energy. Single points in PySCF, in a triple-zeta basis with diffuse functions (quadruple zeta for CCSD(T)), on ωB97X-D3(BJ) structures, with a shared spin–orbit shift and, unless the value is vertical, zero-point energy. A member may never have been made. Each ion has the lowest form that any start reached. Other isomers weren't searched for, and may lie lower. Thresholds of attachment aren't checked against measurements."], "members": [{"member": "e⁻ + Cu(acac)(CNMe) → Cu(acac) + CNMe⁻ (as loosely held pieces) (L = CNMe, methyl isocyanide)", "note": "CNMe⁻ has 1 stretched or broken N–C bond (3.40 Å). Without the long bond, its pieces are CN (Hirshfeld charge -0.92) and CH3 (Hirshfeld charge -0.08). So this value isn't comparable with an intact ion's.", "ωB97M-V": 1.9, "PBE0-D3(BJ)": 2.18, "r²SCAN-D4": 2.3, "B2GP-PLYP-D3(BJ)": 2.1}, {"member": "e⁻ + Cu(acac)(PF3) → Cu(acac) + PF3⁻ (L = PF3, trifluorophosphine)", "ωB97M-V": 1.68, "PBE0-D3(BJ)": 1.69, "r²SCAN-D4": 1.99, "B2GP-PLYP-D3(BJ)": 1.93}], "agreement": {"margin": 0.05, "all methods": {"on_each_member's_sign": {"agree": 2, "disagree": 0}, "on_each_pair's_order": {"agree": 1, "disagree": 0}}, "PBE0-D3(BJ) against ωB97M-V": {"on_each_member's_sign": {"agree": 2, "disagree": 0}, "on_each_pair's_order": {"agree": 1, "disagree": 0}, "mean_difference": 0.145, "mean_absolute_difference_as_percent_of_the_mean_size": 8.1, "mean_absolute_difference_in_changes_between_members_as_percent_of_their_mean_size": 122.7}, "r²SCAN-D4 against ωB97M-V": {"on_each_member's_sign": {"agree": 2, "disagree": 0}, "on_each_pair's_order": {"agree": 1, "disagree": 0}, "mean_difference": 0.355, "mean_absolute_difference_as_percent_of_the_mean_size": 19.8, "mean_absolute_difference_in_changes_between_members_as_percent_of_their_mean_size": 40.9}, "B2GP-PLYP-D3(BJ) against ωB97M-V": {"on_each_member's_sign": {"agree": 2, "disagree": 0}, "on_each_pair's_order": {"agree": 1, "disagree": 0}, "mean_difference": 0.225, "mean_absolute_difference_as_percent_of_the_mean_size": 12.6, "mean_absolute_difference_in_changes_between_members_as_percent_of_their_mean_size": 22.7}}}]}